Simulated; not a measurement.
{"formula": "NaInSn2Br8", "space_group": "P2/m", "property": "orbital make-up of the electronic states", "method": {"name": "r²SCAN+rVV10, with Löwdin's projections of the states", "program": "our DFT code", "known_error": "In our tests on 61 crystals, our DFT code and VASP agreed within 0.05 eV on a centre and 1 point on a share nine times in ten, but another choice of orbitals often changes a share by 10 to 60% of itself, and typically moves a centre by 0.1 eV, or by 0.3 for an early metal's d and 0.7 for a metal's p."}, "notes": ["Our DFT code projects the states on free atoms' orbitals, made orthogonal by Löwdin's method, and our own script averages over energy, so counts and shares are approximate.", "A shell's centre is the mean energy of the middle 80% of its filled states, over all its element's atoms, and its marks are the means around their 10% and 90% points. Its count includes its share of the bonds, so a formally empty shell has one too.", "Energies are from the valence-band top, and states are counted down to −17 eV. A shell may have gaps between its marks, so its centre is a mean and needn't be a level. Weight in a distant band can pull a mark far out, and the centre too.", "The shares of the highest filled and the lowest empty state are means over any states that are degenerate with them. Those within 0.3 eV can differ, since a flatter band nearby can outweigh that state.", "The rest of the states lies in shells that aren't named, such as most elements' outer s, or in no orbital, as between the atoms. Most metals' empty p shells aren't projected on, so their neighbours' counts and shares take in part of that weight.", "These states are calculated without spin–orbit coupling, which would split Br 4p, In 5p and Sn 5p.", "The remaining notes are on the crystal's structure and ground state.", "The gap of a halide in r²SCAN+rVV10 is typically 25 to 35% too narrow, by our tests."], "values": {"filled_shells": {"In 5s": {"electrons_per_atom": 0.9, "centre_eV": -6.56, "lower_mark_eV": -14.2, "upper_mark_eV": -4.6}, "In 5p": {"electrons_per_atom": 1.5, "centre_eV": null, "lower_mark_eV": null, "upper_mark_eV": -2.7}, "Sn 5s": {"electrons_per_atom": 1.9, "centre_eV": -5.1, "lower_mark_eV": -7.5, "upper_mark_eV": -0.4}, "Sn 5p": {"electrons_per_atom": 1.4, "centre_eV": null, "lower_mark_eV": null, "upper_mark_eV": -2.2}, "Br 4p": {"electrons_per_atom": 5.4, "centre_eV": -2.32, "lower_mark_eV": -4.3, "upper_mark_eV": -1.1}}, "shares_within_0.3_eV_of_the_valence_band_top_percent": {"Br 4p": 70, "Sn 5s": 26, "Sn 5p": 1, "the rest": 1}, "shares_within_0.3_eV_of_the_conduction_band_bottom_percent": {"In 5s": 36, "Br 4p": 33, "Sn 5p": 21, "Sn 5s": 1, "the rest": 9}, "shares_of_the_highest_filled_state_percent": {"Br 4p": 71, "Sn 5s": 27, "Sn 5p": 1, "the rest": 1}, "shares_of_the_lowest_empty_state_percent": {"In 5s": 37, "Br 4p": 33, "Sn 5p": 20, "Sn 5s": 1, "the rest": 10}}, "structure": {"cell": {"a": 6.574, "b": 8.296, "c": 7.046, "beta": 91.79}, "sites": [["Na", "1a", 0, 0, 0], ["In", "1b", 0, 0.5, 0], ["Sn", "2l", 0.5, 0.2532, 0.5], ["Br", "2m", 0.2627, 0, 0.6491], ["Br", "2n", 0.2097, 0.5, 0.6818], ["Br", "4o", 0.2452, 0.2635, 0.1421]], "relaxed_in": "r²SCAN+rVV10", "starting_structure": "a calculated one from the Alexandria database"}, "ground_state": {"method": "r²SCAN+rVV10", "program": "our DFT code", "energy_above_hull_meV_per_atom": 48, "magnetic_order": "none"}, "notes_on_the_results": {"notes": ["Part of In 5p lies far down, among the s bands, which pull its lower mark down to −14.7 eV, and can pull its centre too, which comes out at −7.15 eV, so neither is given as a value.", "Part of Sn 5p lies far down, among the s bands, which pull its lower mark down to −14.2 eV, and can pull its centre too, which comes out at −4.37 eV, so neither is given as a value."]}, "run_times": {"this_property": ["Our DFT code, r²SCAN+rVV10 single point with density of states (12 atoms, 48 k-points, 504-point k-mesh for the density of states): 15 s on 16 vCPUs (AMD EPYC)."]}}